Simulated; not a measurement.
{"formula": "Cs2ReF6", "space_group": "Fm-3m", "property": "relaxed structure and formation energy", "method": {"name": "r²SCAN", "program": "dft", "known_error": "On oxides and halides in our tests, it missed measured formation enthalpies by 0.07 eV per atom and volumes by 1% on average. Its competing phases and elements may have used any of our builds. Put on one zero, their energies agreed within 0.13 meV per atom in nine of ten, but about one magnetic run in fifty ended in another state."}, "notes": ["A learned potential took the relaxation's first steps, and DFT finished it. No distortion of lower symmetry was looked for, except any that an order of spins or orbitals brings, so the crystal may be unstable against one.", "The values with spin–orbit coupling rest on a further run, with no atom moved and the spins started along c. All the others leave it out.", "The hull is built from a list of measured and predicted phases of these elements, in the same method. Most of those were relaxed by a learned potential and then loosely by DFT, which in a few left the potential's cell as it was.", "In our tests the cohesive energies of 22 transition metals missed by 0.4 eV per atom on average, and a compound carries its elements' errors in proportion.", "The formation energy is relative to bcc Cs, hcp Re and F₂ molecules.", "Its gap is called direct or indirect in the zone of the magnetic cell, which is twice as large as the crystal's primitive cell and folds its bands.", "With spin–orbit coupling a gap in r²SCAN is usually too narrow, so it needn't be nearer the real one than the gap without.", "The magnetic orders were compared without spin–orbit coupling, which is strong on Re, and can change which is lowest.", "r²SCAN can choose the wrong magnetic order, or give one to a crystal that really has none."], "caution": "Some of these results are doubtful; see the notes after them.", "structure": {"cell": {"a": 9.093}, "sites": [["Cs", "8c", 0.25, 0.25, 0.25], ["Re", "4a", 0, 0, 0], ["F", "24e", 0.2157, 0, 0]], "relaxed_in": "r²SCAN", "before_relaxation": {"source": "a calculated one from the Alexandria database", "space_group": "Fm-3m", "cell": {"a": 9.272}, "sites": [["Cs", "8c", 0.25, 0.25, 0.25], ["Re", "4a", 0, 0, 0], ["F", "24e", 0.2144, 0, 0]]}}, "values": {"formation_energy_eV_per_atom": -2.783, "energy_above_hull_meV_per_atom": 14, "cohesive_energy_eV_per_atom": 4.36, "band_gap_eV": 2.67, "gap_is_direct": false, "least_direct_gap_eV": 2.7, "density_g_per_cm3": 5.0, "volume_Å3_per_atom": 20.88, "magnetic_order": "antiferromagnetic", "kind_of_order_is_decided_in_this_method": false, "net_moment_μB_per_formula_unit": 0.0, "formation_energy_with_spin_orbit_eV_per_atom": -2.776, "band_gap_with_spin_orbit_eV": 2.31, "dimensions_of_bonding": 3, "is_polar": false, "nearest_neighbours_Å": {"Re–F": 1.96, "Cs–F": 3.23}, "neighbours": {"Cs": "12 F at 3.23 Å [CsF₁₂ cuboctahedron]", "Re": "6 F at 1.96 Å [ReF₆ octahedron]", "F": "1 Re at 1.96 Å and 4 Cs at 3.23 Å"}, "shortest_distances_of_other_pairs_Å": {"Cs–Re": 3.94}, "lowest_mixture_of_other_formulas": [{"formula": "Cs3ReF7", "space_group": "P4/mbm", "share_of_atoms": 0.667, "formation_energy_eV_per_atom": -2.805, "structure_is_by_analogy": true}, {"formula": "CsReF6", "space_group": "R-3", "share_of_atoms": 0.323, "formation_energy_eV_per_atom": -2.657, "structure_is_from": "the Materials Project"}, {"formula": "Re", "share_of_atoms": 0.01}], "energy_above_that_mixture_meV_per_atom": -54}, "notes_on_the_results": {"notes": ["The lowest orders that were compared lie within 1 meV per magnetic atom of each other, so in this method the crystal would order only below about 10 K, if at all, unless other pairs of spins couple more strongly.", "The crystal lies 14 meV per atom above another structure of this formula, one from the Materials Project in space group P-3m1. That structure has a formation energy of −2.798 eV per atom and 19.0 Å³ per atom, and is listed with 9 atoms in its primitive cell. On its own mesh of k-points, that structure's gap is 2.6 eV in r²SCAN (a full calculation may find another magnetic order, and a gap that differs by about 1 eV).", "The relaxed crystal is itself among the listed phases, one built by analogy with a form of Cs₂MnF₆.", "The magnetic order is undecided, since the lowest states are too close to rank with confidence.", "Without a U, the gap in r²SCAN of a compound with moments on an open d shell can be several times too narrow."]}, "run_times": {"relaxation_and_ground_state": ["The learned potential PET-MAD, first guess at the structure, which DFT may not use (9 atoms): 17 s on 4 vCPUs (AMD EPYC).", "r²SCAN single point, 7 runs: from 6 s (9 atoms, 3×3×3 k-mesh, light settings) to 14 s (18 atoms, 32 k-points, spin-polarised, light settings) on 4 vCPUs (Intel Xeon), summing to 69 s.", "r²SCAN single point (18 atoms, 108 k-points, spin-polarised): 17 s on 16 vCPUs (Intel Xeon).", "r²SCAN relaxation (9 atoms, 4×4×4 k-mesh, spin-polarised, 5 steps): 13 s on 4 vCPUs (Intel Xeon).", "r²SCAN single point with band energies, 2 runs (18 atoms, 108 k-points, spin-polarised): 13 s (bands at 12 k-points) and 24 s (bands at 42 k-points) on 16 vCPUs (Intel Xeon).", "r²SCAN single point with band energies (18 atoms, 3×3×3 k-mesh, bands at 12 k-points, spin-polarised): 26 s on 4 vCPUs (Intel Xeon).", "r²SCAN+SOC single point with band energies, 2 runs (18 atoms, 3×3×3 k-mesh): 22 s (bands at 12 k-points) and 53 s (with a search for the band edges over many further k-points) on 16 vCPUs (Intel Xeon).", "Together these used 43 vCPU-minutes."]}}